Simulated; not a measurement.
{"formula": "BaMgSn3", "space_group": "I-4m2", "property": "Bader charges", "method": {"name": "r²SCAN, with Bader's analysis of the density", "program": "our DFT code", "known_error": "In our tests on over 100 crystals, our DFT code's and VASP's mean charges of an element differed by 0.01 e in the median, and by about 0.3 e at most, in perchlorates, where our DFT code's match a calculation with all the electrons."}, "notes": ["Sites are numbered by element in the order of the structure's list, and are given only where an element's atoms differ by 0.05 e or more.", "A Bader charge is not an oxidation state: in a salt it's usually smaller, and in an alloy it also counts how the atoms share the space.", "Our own script averages the atoms' charges, and gives any maximum of the density on a bond between two like atoms of a non-metal or metalloid to those atoms.", "Electrons between the atoms, as in an electride, count as an atom's unless the density has a maximum there.", "The values leave out spin–orbit coupling.", "The remaining notes are on the crystal's structure and ground state.", "r²SCAN puts grey tin, the reference for Sn, about 0.1 eV per atom too far below white tin, the metal (against the real difference in Mehl et al., arXiv:2010.07168). So a metal's formation energy can be about 0.1 eV too high for each Sn atom, as our fit to measured intermetallics also finds, with a wide scatter. That changes its energy above the hull only where elemental Sn is a competing phase."], "values": {"mean_charges_e": {"Ba": 1.29, "Mg": 1.45, "Sn": -0.91}, "charges_of_unlike_sites_e": {"Sn1": -0.45, "Sn2": -1.14}, "mean_basin_volumes_Å3": {"Ba": 31.0, "Mg": 9.0, "Sn": 39.1}}, "structure": {"cell": {"a": 4.909, "c": 13.046}, "sites": [["Ba", "2a", 0, 0, 0], ["Mg", "2c", 0, 0.5, 0.25], ["Sn", "2d", 0, 0.5, 0.75], ["Sn", "4e", 0, 0, 0.3827]], "relaxed_in": "r²SCAN", "starting_structure": "a calculated one from the Alexandria database"}, "ground_state": {"method": "r²SCAN", "program": "our DFT code", "energy_above_hull_meV_per_atom": 62, "magnetic_order": "none"}, "notes_on_the_results": {"notes": ["The remaining notes are on the crystal's structure and ground state.", "The crystal's relaxation began in space group C2 with 5 atoms in the primitive cell, and ended within 0.03 Å of the higher symmetry of space group I-4m2."]}, "run_times": {"this_property": ["Our DFT code, r²SCAN single point with Bader charges (5 atoms, 576 k-points): 33 s on 4 vCPUs (AMD EPYC)."]}}